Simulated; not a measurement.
{"material": "amorphous Ti₀.₇Hf₀.₃O₂ on InGaAs₂", "family": "amorphous insulators on silicon, germanium and other cubic channels", "design": {"channel": "InGaAs2", "host": "Ti", "guest": "Hf", "share": 0.3, "nitrogen": 0}, "what": "one periodic stack of amorphous Ti₀.₇Hf₀.₃O₂ and InGaAs₂(001), with two interfaces", "formula": "Ga24Hf14In24Ti33As40O106", "method": "A stack is periodic, with two abrupt interfaces on InGaAs₂(001), and has no native oxide, interlayer, hydrogen or fixed charge. Both of the channel's faces end in Ga and In. The insulator has just enough extra anions to take the electrons of the faces' cut bonds. The channel is an unstrained, ordered cell of eight atoms, and not a random alloy. The insulator was melted and quenched between the faces by the learned potential PET-MAD, with every mass set to 25 u, under restraints that keep the channel whole, its back bonds free of anions, the anions apart and the film unpolarised. Then r²SCAN relaxed it for up to about eight steps at one k-point, with the channel's inner planes held, and lined up the two sides by the potentials at their atoms. The insulator's edges are medians over 6 cells of the glass alone, which PET-MAD quenched and r²SCAN relaxed. They are from PBE0 with 1/ε∞ of exact exchange, in one snapshot of PET-MAD's zero-point and 300 K vibrations. The channel's edges are HSE06's at r²SCAN's lattice, with the valence edge raised as spin–orbit coupling raises r²SCAN's. The code is our DFT code, but for the channel's lattice and spin–orbit shift and the glass's ε∞, which are VASP's.", "check_against_measurements": {"summary": "This method failed its check, against internal photoemission from one group on 12 channels and photoemission from seven groups on silicon. Between channels, a change in the insulator's conduction edge over the channel's valence edge was 0.68 eV off (root mean square), where 0.5 was allowed and predicting no change gives 0.70. A change of insulator was 0.69 eV off for electrons, against 0.64, and 0.87 for holes, against 0.92. Without silica, both were about twice as far off as predicting no change. Against internal photoemission, the conduction edges of insulators other than silica lay 0.5 eV too low on silicon, on average, and 0.5 eV too high on germanium. Barriers for holes were 0.7 eV too high on average, and Al₂O₃'s and HfO₂'s on silicon 0.9 to 2.3 eV too high. Nine of the alloy channels weren't compared, SiGe among them. The channel's gap, which the barrier for electrons subtracts, is unchecked, as are the density, the permittivity and the bonds.", "properties": {}}, "caveats": ["The potential feels no long-range field, and it sets where the ions near the interface end up, and so the interface's dipole. Melting eight pairs again in r²SCAN moved their mean barriers by up to 0.7 eV, and the standard errors leave that out.", "A stack has a gap if r²SCAN gives it over 0.3 eV at its one k-point. The others are averaged in, and the mean is unsound if they are the majority.", "By our own rule, a cell is partly crystallised if its cations' strongest Bragg peak is over half a perfect crystal's. Glassy ones have 0.15 to 0.4 of it, and some lie between.", "The hybrid's gaps of these glasses can miss those of real films by about 2 eV either way. Silica's is 9.9 eV against a measured 8.9 (Afanas'ev and Stesmans, 2000)."], "this_stack": {"electron_barrier_ev": 1.678, "hole_barrier_ev": 2.719, "r2scan_gap_at_one_k_point_ev": 1.279}, "mean_of_all_stacks": {"electron_barrier_ev": 1.657, "hole_barrier_ev": 2.739, "percent_with_a_gap": 100.0}, "partly_crystallised": false, "strongest_bragg_peak_of_the_cations": 0.221, "mean_atom_of_the_channel_faces": {"bonds_to_insulator_anions": 2.25, "bonds_to_insulator_cations": 0.062, "bonds_along_the_face": 0.0, "share_with_under_four_bonds": 0.0}, "largest_force_left_ev_angstrom": 0.072, "quench_ps": 14.7, "structure_from_learned_potential": {"lattice_angstrom": [[11.782, 0.0, 0.0], [0.0, 11.782, 0.0], [0.0, 0.0, 32.629]], "sites_fractional": [["Ga", 0.9872, 0.9814, 0.4455], ["In", 0.2657, 0.2642, 0.4603], ["Ga", 0.071, 0.4627, 0.4687], ["In", 0.2246, 0.7079, 0.4549], ["Ga", 0.5131, 0.0406, 0.4546], ["In", 0.7491, 0.2435, 0.4374], ["Ga", 0.484, 0.4834, 0.4599], ["In", 0.7669, 0.7649, 0.4343], ["As", 0.1294, 0.3705, 0.4044], ["As", 0.3823, 0.1352, 0.4081], ["As", 0.1202, 0.8613, 0.4069], ["As", 0.3918, 0.6233, 0.4107], ["As", 0.6106, 0.3883, 0.4071], ["As", 0.8927, 0.1187, 0.3996], ["As", 0.603, 0.8868, 0.4082], ["As", 0.9042, 0.6142, 0.4074], ["Ga", 0.0066, 0.2547, 0.3597], ["In", 0.2521, 0.9995, 0.3632], ["Ga", 0.9968, 0.7457, 0.3605], ["In", 0.2564, 0.505, 0.3616], ["Ga", 0.5, 0.2535, 0.3618], ["In", 0.7444, 0.9961, 0.3595], ["Ga", 0.4993, 0.7517, 0.3625], ["In", 0.7568, 0.5098, 0.3618], ["As", 0.1151, 0.125, 0.3159], ["As", 0.385, 0.375, 0.3159], ["As", 0.1151, 0.625, 0.3159], ["As", 0.385, 0.875, 0.3159], ["As", 0.6151, 0.125, 0.3159], ["As", 0.885, 0.375, 0.3159], ["As", 0.6151, 0.625, 0.3159], ["As", 0.885, 0.875, 0.3159], ["Ga", 0.0, 0.0, 0.2708], ["In", 0.25, 0.25, 0.2708], ["Ga", 0.0, 0.5, 0.2708], ["In", 0.25, 0.75, 0.2708], ["Ga", 0.5, 0.0, 0.2708], ["In", 0.75, 0.25, 0.2708], ["Ga", 0.5, 0.5, 0.2708], ["In", 0.75, 0.75, 0.2708], ["As", 0.1151, 0.375, 0.2257], ["As", 0.385, 0.125, 0.2257], ["As", 0.1151, 0.875, 0.2257], ["As", 0.385, 0.625, 0.2257], ["As", 0.6151, 0.375, 0.2257], ["As", 0.885, 0.125, 0.2257], ["As", 0.6151, 0.875, 0.2257], ["As", 0.885, 0.625, 0.2257], ["Ga", 0.0, 0.25, 0.1805], ["In", 0.25, 0.0, 0.1805], ["Ga", 0.0, 0.75, 0.1805], ["In", 0.25, 0.5, 0.1805], ["Ga", 0.5, 0.25, 0.1805], ["In", 0.75, 0.0, 0.1805], ["Ga", 0.5, 0.75, 0.1805], ["In", 0.75, 0.5, 0.1805], ["As", 0.1151, 0.125, 0.1354], ["As", 0.385, 0.375, 0.1354], ["As", 0.1151, 0.625, 0.1354], ["As", 0.385, 0.875, 0.1354], ["As", 0.6151, 0.125, 0.1354], ["As", 0.885, 0.375, 0.1354], ["As", 0.6151, 0.625, 0.1354], ["As", 0.885, 0.875, 0.1354], ["Ga", 0.999, 0.0078, 0.0906], ["In", 0.2433, 0.2535, 0.0885], ["Ga", 0.9925, 0.5109, 0.09], ["In", 0.2436, 0.7528, 0.0896], ["Ga", 0.4946, 0.0102, 0.0934], ["In", 0.7388, 0.2583, 0.0891], ["Ga", 0.4955, 0.5039, 0.0915], ["In", 0.746, 0.7535, 0.0902], ["As", 0.1138, 0.397, 0.0448], ["As", 0.3722, 0.1113, 0.0472], ["As", 0.1084, 0.883, 0.0457], ["As", 0.375, 0.6177, 0.0459], ["As", 0.5964, 0.3811, 0.0431], ["As", 0.8802, 0.1353, 0.0447], ["As", 0.6113, 0.8919, 0.0499], ["As", 0.8716, 0.629, 0.0419], ["Ga", 0.9722, 0.2887, 0.0059], ["In", 0.2642, 0.9646, 0.9958], ["Ga", 0.9761, 0.7775, 0.0024], ["In", 0.2506, 0.5019, 0.9887], ["Ga", 0.4527, 0.2617, 0.0046], ["In", 0.7538, 0.9969, 0.002], ["Ga", 0.4894, 0.7624, 0.0128], ["In", 0.7401, 0.4944, 0.9969], ["O", 0.8985, 0.8646, 0.4664], ["Hf", 0.6736, 0.4438, 0.8837], ["O", 0.9596, 0.2664, 0.8754], ["Hf", 0.477, 0.0949, 0.8282], ["Ti", 0.2011, 0.2425, 0.9527], ["Ti", 0.3469, 0.2509, 0.7634], ["O", 0.1336, 0.0185, 0.7506], ["O", 0.7517, 0.715, 0.4957], ["O", 0.4957, 0.7376, 0.9007], ["O", 0.5962, 0.956, 0.8358], ["O", 0.2073, 0.2181, 0.7873], ["O", 0.0512, 0.6083, 0.8547], ["O", 0.4115, 0.8956, 0.5696], ["O", 0.783, 0.9539, 0.7755], ["O", 0.6687, 0.824, 0.5799], ["Ti", 0.9604, 0.111, 0.8623], ["O", 0.9425, 0.7833, 0.8916], ["O", 0.6031, 0.704, 0.9801], ["Ti", 0.2894, 0.482, 0.5326], ["O", 0.3109, 0.0263, 0.8469], ["O", 0.7074, 0.3581, 0.8248], ["O", 0.7304, 0.3075, 0.7364], ["O", 0.2184, 0.97, 0.6378], ["Ti", 0.4449, 0.275, 0.6011], ["Ti", 0.1979, 0.0326, 0.8868], ["O", 0.5202, 0.4773, 0.8642], ["Ti", 0.8645, 0.3277, 0.8283], ["O", 0.2526, 0.9332, 0.9262], ["O", 0.362, 0.1351, 0.5908], ["O", 0.1831, 0.4822, 0.653], ["O", 0.1809, 0.4315, 0.5671], ["O", 0.1957, 0.161, 0.6845], ["O", 0.8738, 0.3856, 0.9747], ["O", 0.605, 0.0656, 0.5763], ["O", 0.8305, 0.6975, 0.5667], ["Ti", 0.1139, 0.8632, 0.6559], ["Ti", 0.3836, 0.7681, 0.5387], ["O", 0.8248, 0.2267, 0.4966], ["Ti", 0.5938, 0.4299, 0.5533], ["O", 0.6914, 0.97, 0.5145], ["O", 0.9332, 0.5775, 0.9218], ["O", 0.028, 0.941, 0.6935], ["O", 0.337, 0.6171, 0.5492], ["O", 0.4434, 0.2689, 0.8076], ["Ti", 0.2147, 0.0692, 0.7946], ["O", 0.5266, 0.1353, 0.8836], ["O", 0.1853, 0.8258, 0.7904], ["Hf", 0.6017, 0.32, 0.7762], ["O", 0.8733, 0.6333, 0.8], ["O", 0.9911, 0.5646, 0.5963], ["O", 0.8238, 0.0147, 0.8639], ["O", 0.5474, 0.7235, 0.818], ["O", 0.3599, 0.408, 0.4833], ["O", 0.8028, 0.2301, 0.6504], ["O", 0.9417, 0.399, 0.79], ["O", 0.8742, 0.8779, 0.9762], ["O", 0.3847, 0.8357, 0.9787], ["O", 0.025, 0.3274, 0.6418], ["O", 0.7418, 0.5034, 0.5532], ["O", 0.7349, 0.0467, 0.941], ["Hf", 0.6933, 0.1398, 0.5258], ["Ti", 0.7424, 0.0469, 0.814], ["O", 0.3679, 0.085, 0.7743], ["Ti", 0.5535, 0.5222, 0.6388], ["O", 0.1644, 0.7805, 0.6999], ["Hf", 0.3364, 0.7721, 0.9218], ["O", 0.5579, 0.5252, 0.5085], ["O", 0.3526, 0.2917, 0.645], ["O", 0.0465, 0.2719, 0.9552], ["Ti", 0.6276, 0.6843, 0.9269], ["Ti", 0.8205, 0.7944, 0.7765], ["O", 0.6781, 0.0943, 0.7009], ["O", 0.318, 0.5901, 0.8157], ["O", 0.467, 0.0054, 0.5073], ["Ti", 0.9607, 0.5424, 0.7663], ["O", 0.026, 0.0642, 0.4917], ["Hf", 0.1779, 0.6753, 0.8187], ["Ti", 0.8906, 0.7776, 0.5156], ["O", 0.7035, 0.6224, 0.8751], ["O", 0.2989, 0.3697, 0.7301], ["O", 0.3251, 0.3332, 0.9764], ["O", 0.7316, 0.7311, 0.7387], ["O", 0.7744, 0.7958, 0.8328], ["O", 0.1892, 0.9799, 0.5497], ["Hf", 0.9631, 0.4061, 0.9213], ["O", 0.0997, 0.5961, 0.7712], ["O", 0.938, 0.1673, 0.7228], ["Ti", 0.044, 0.0168, 0.5435], ["Hf", 0.9716, 0.2789, 0.5215], ["O", 0.8536, 0.4503, 0.8699], ["O", 0.1848, 0.5566, 0.4884], ["O", 0.1995, 0.1267, 0.9834], ["Ti", 0.6298, 0.8082, 0.852], ["Ti", 0.7766, 0.6419, 0.6954], ["O", 0.5755, 0.3866, 0.6123], ["O", 0.0026, 0.0274, 0.9074], ["Ti", 0.7073, 0.1134, 0.6188], ["O", 0.5596, 0.5984, 0.5903], ["O", 0.627, 0.1426, 0.4666], ["Ti", 0.5787, 0.922, 0.5478], ["O", 0.1157, 0.3161, 0.493], ["Ti", 0.9392, 0.2267, 0.6152], ["O", 0.5328, 0.7701, 0.5211], ["Hf", 0.8592, 0.9127, 0.9147], ["Ti", 0.3337, 0.0443, 0.5416], ["Ti", 0.1035, 0.8571, 0.7437], ["O", 0.9417, 0.4496, 0.5014], ["O", 0.5405, 0.4743, 0.7729], ["O", 0.809, 0.739, 0.656], ["O", 0.6993, 0.2921, 0.9105], ["O", 0.0963, 0.0611, 0.8384], ["Ti", 0.9053, 0.5414, 0.5506], ["O", 0.6041, 0.2865, 0.5385], ["O", 0.5632, 0.1895, 0.6389], ["Hf", 0.8407, 0.8359, 0.6087], ["O", 0.2148, 0.7407, 0.8791], ["Hf", 0.4804, 0.5688, 0.8167], ["O", 0.9974, 0.1076, 0.6436], ["O", 0.2231, 0.174, 0.9029], ["O", 0.6241, 0.1442, 0.7977], ["O", 0.7985, 0.1691, 0.5771], ["Hf", 0.1009, 0.6405, 0.9166], ["O", 0.0092, 0.8205, 0.621], ["O", 0.9438, 0.3672, 0.5726], ["O", 0.0211, 0.1607, 0.5657], ["O", 0.9802, 0.6594, 0.5154], ["O", 0.9634, 0.8098, 0.7591], ["O", 0.6644, 0.5234, 0.9404], ["O", 0.8964, 0.561, 0.716], ["Ti", 0.3041, 0.418, 0.6772], ["O", 0.295, 0.8101, 0.4988], ["O", 0.4104, 0.3853, 0.5641], ["O", 0.7033, 0.8187, 0.9098], ["O", 0.6649, 0.5526, 0.6744], ["Hf", 0.8762, 0.6453, 0.8636], ["O", 0.546, 0.1903, 0.9684], ["O", 0.4109, 0.0537, 0.6797], ["Ti", 0.5333, 0.1422, 0.6905], ["Ti", 0.795, 0.2005, 0.7059], ["O", 0.4207, 0.5135, 0.6669], ["O", 0.8575, 0.1683, 0.8153], ["Ti", 0.6294, 0.1619, 0.9246], ["O", 0.0791, 0.7308, 0.9656], ["O", 0.2964, 0.153, 0.5087], ["Ti", 0.294, 0.0981, 0.6477], ["O", 0.7755, 0.9834, 0.6294], ["O", 0.9302, 0.9038, 0.5517], ["O", 0.1216, 0.4706, 0.9325], ["Ti", 0.054, 0.0981, 0.6959], ["Hf", 0.661, 0.672, 0.5466], ["O", 0.4936, 0.2472, 0.7293], ["Ti", 0.0825, 0.4472, 0.611], ["O", 0.2767, 0.629, 0.9439]]}, "structure_after_r2scan": {"lattice_angstrom": [[11.782, 0.0, 0.0], [0.0, 11.782, 0.0], [0.0, 0.0, 32.629]], "sites_fractional": [["Ga", 0.9853, 0.972, 0.4465], ["In", 0.2716, 0.2496, 0.46], ["Ga", 0.0774, 0.4428, 0.4695], ["In", 0.2224, 0.6922, 0.4551], ["Ga", 0.5166, 0.0286, 0.4553], ["In", 0.7468, 0.2343, 0.4399], ["Ga", 0.4874, 0.4709, 0.4606], ["In", 0.768, 0.7589, 0.4343], ["As", 0.1335, 0.3616, 0.4039], ["As", 0.3876, 0.1264, 0.4078], ["As", 0.1212, 0.8541, 0.4081], ["As", 0.3943, 0.6163, 0.4116], ["As", 0.613, 0.3802, 0.4075], ["As", 0.8936, 0.115, 0.4011], ["As", 0.6045, 0.8801, 0.4084], ["As", 0.9051, 0.6109, 0.4064], ["Ga", 0.0052, 0.2528, 0.3599], ["In", 0.2498, 0.9961, 0.3637], ["Ga", 0.9956, 0.7444, 0.3603], ["In", 0.2553, 0.5032, 0.3619], ["Ga", 0.4996, 0.2505, 0.3616], ["In", 0.7439, 0.9948, 0.36], ["Ga", 0.4975, 0.7482, 0.3625], ["In", 0.7554, 0.5072, 0.362], ["As", 0.1151, 0.125, 0.3159], ["As", 0.385, 0.375, 0.3159], ["As", 0.1151, 0.625, 0.3159], ["As", 0.385, 0.875, 0.3159], ["As", 0.6151, 0.125, 0.3159], ["As", 0.885, 0.375, 0.3159], ["As", 0.6151, 0.625, 0.3159], ["As", 0.885, 0.875, 0.3159], ["Ga", 0.0, 0.0, 0.2708], ["In", 0.25, 0.25, 0.2708], ["Ga", 0.0, 0.5, 0.2708], ["In", 0.25, 0.75, 0.2708], ["Ga", 0.5, 0.0, 0.2708], ["In", 0.75, 0.25, 0.2708], ["Ga", 0.5, 0.5, 0.2708], ["In", 0.75, 0.75, 0.2708], ["As", 0.1151, 0.375, 0.2257], ["As", 0.385, 0.125, 0.2257], ["As", 0.1151, 0.875, 0.2257], ["As", 0.385, 0.625, 0.2257], ["As", 0.6151, 0.375, 0.2257], ["As", 0.885, 0.125, 0.2257], ["As", 0.6151, 0.875, 0.2257], ["As", 0.885, 0.625, 0.2257], ["Ga", 0.0, 0.25, 0.1805], ["In", 0.25, 0.0, 0.1805], ["Ga", 0.0, 0.75, 0.1805], ["In", 0.25, 0.5, 0.1805], ["Ga", 0.5, 0.25, 0.1805], ["In", 0.75, 0.0, 0.1805], ["Ga", 0.5, 0.75, 0.1805], ["In", 0.75, 0.5, 0.1805], ["As", 0.1151, 0.125, 0.1354], ["As", 0.385, 0.375, 0.1354], ["As", 0.1151, 0.625, 0.1354], ["As", 0.385, 0.875, 0.1354], ["As", 0.6151, 0.125, 0.1354], ["As", 0.885, 0.375, 0.1354], ["As", 0.6151, 0.625, 0.1354], ["As", 0.885, 0.875, 0.1354], ["Ga", 0.0011, 0.0059, 0.0905], ["In", 0.2458, 0.2504, 0.0887], ["Ga", 0.9961, 0.507, 0.0897], ["In", 0.2477, 0.7484, 0.0897], ["Ga", 0.498, 0.0068, 0.0927], ["In", 0.7423, 0.2545, 0.0888], ["Ga", 0.4978, 0.5012, 0.0906], ["In", 0.7494, 0.7493, 0.0901], ["As", 0.1191, 0.3941, 0.0441], ["As", 0.3729, 0.1065, 0.0468], ["As", 0.1137, 0.8802, 0.0463], ["As", 0.3757, 0.6127, 0.0447], ["As", 0.599, 0.3752, 0.0422], ["As", 0.8846, 0.132, 0.0437], ["As", 0.6157, 0.8874, 0.0488], ["As", 0.8752, 0.6234, 0.0417], ["Ga", 0.9803, 0.2837, 0.005], ["In", 0.2705, 0.9545, 0.9948], ["Ga", 0.9835, 0.771, 0.0038], ["In", 0.2551, 0.494, 0.9861], ["Ga", 0.457, 0.2535, 0.0036], ["In", 0.7607, 0.9906, 0.0014], ["Ga", 0.4948, 0.7553, 0.0123], ["In", 0.7465, 0.4855, 0.9966], ["O", 0.9026, 0.8502, 0.4673], ["Hf", 0.6811, 0.4309, 0.8824], ["O", 0.9685, 0.254, 0.8744], ["Hf", 0.4849, 0.0726, 0.8289], ["Ti", 0.2098, 0.2324, 0.9506], ["Ti", 0.356, 0.2272, 0.7634], ["O", 0.1464, 0.998, 0.7473], ["O", 0.7554, 0.6954, 0.4944], ["O", 0.5092, 0.7303, 0.8984], ["O", 0.6051, 0.9361, 0.8359], ["O", 0.2171, 0.1927, 0.7868], ["O", 0.0583, 0.5992, 0.8537], ["O", 0.4151, 0.8754, 0.5693], ["O", 0.7911, 0.939, 0.7749], ["O", 0.6761, 0.8011, 0.5777], ["Ti", 0.9695, 0.0983, 0.8608], ["O", 0.9573, 0.7723, 0.892], ["O", 0.6054, 0.6905, 0.9795], ["Ti", 0.2939, 0.4643, 0.533], ["O", 0.3178, 0.0079, 0.8462], ["O", 0.7165, 0.3435, 0.8238], ["O", 0.7389, 0.2804, 0.7361], ["O", 0.2242, 0.9509, 0.6363], ["Ti", 0.4566, 0.2536, 0.5988], ["Ti", 0.2013, 0.0204, 0.8863], ["O", 0.528, 0.4636, 0.8624], ["Ti", 0.8735, 0.3142, 0.8282], ["O", 0.2576, 0.9226, 0.9257], ["O", 0.3679, 0.1154, 0.5896], ["O", 0.1915, 0.4537, 0.6514], ["O", 0.1851, 0.4056, 0.5659], ["O", 0.2008, 0.1446, 0.6816], ["O", 0.8818, 0.3796, 0.9736], ["O", 0.6111, 0.0362, 0.5783], ["O", 0.8357, 0.6711, 0.5652], ["Ti", 0.1221, 0.8425, 0.6549], ["Ti", 0.3853, 0.7486, 0.5388], ["O", 0.8211, 0.2126, 0.4992], ["Ti", 0.5985, 0.4117, 0.5562], ["O", 0.6895, 0.9546, 0.5129], ["O", 0.9387, 0.5692, 0.9209], ["O", 0.0342, 0.9177, 0.6919], ["O", 0.3394, 0.5991, 0.5512], ["O", 0.4522, 0.2465, 0.8073], ["Ti", 0.2257, 0.0429, 0.7932], ["O", 0.5311, 0.1159, 0.8838], ["O", 0.1964, 0.8155, 0.7899], ["Hf", 0.6106, 0.298, 0.7759], ["O", 0.8792, 0.6188, 0.7994], ["O", 0.998, 0.5394, 0.595], ["O", 0.8353, 0.0001, 0.8639], ["O", 0.563, 0.7042, 0.8148], ["O", 0.3663, 0.3919, 0.4844], ["O", 0.8085, 0.2058, 0.6511], ["O", 0.953, 0.3846, 0.7902], ["O", 0.8842, 0.8727, 0.9765], ["O", 0.3945, 0.8293, 0.9766], ["O", 0.0263, 0.3066, 0.6422], ["O", 0.7473, 0.4766, 0.5527], ["O", 0.7414, 0.0355, 0.9398], ["Hf", 0.6922, 0.122, 0.528], ["Ti", 0.751, 0.0289, 0.8147], ["O", 0.3779, 0.0615, 0.7732], ["Ti", 0.5597, 0.5026, 0.6406], ["O", 0.1761, 0.7619, 0.6991], ["Hf", 0.3478, 0.7647, 0.9201], ["O", 0.5642, 0.5049, 0.51], ["O", 0.3649, 0.2666, 0.6446], ["O", 0.0559, 0.2657, 0.9544], ["Ti", 0.6386, 0.673, 0.927], ["Ti", 0.8294, 0.7794, 0.7759], ["O", 0.6845, 0.0659, 0.6979], ["O", 0.3278, 0.5798, 0.815], ["O", 0.4688, 0.9862, 0.5072], ["Ti", 0.9701, 0.5289, 0.7669], ["O", 0.0182, 0.0562, 0.4939], ["Hf", 0.1874, 0.6649, 0.8186], ["Ti", 0.8962, 0.7535, 0.5147], ["O", 0.7088, 0.6108, 0.8728], ["O", 0.3086, 0.3433, 0.7287], ["O", 0.3314, 0.3248, 0.9741], ["O", 0.7415, 0.7164, 0.7375], ["O", 0.787, 0.7827, 0.8329], ["O", 0.1895, 0.9593, 0.5473], ["Hf", 0.9721, 0.399, 0.9206], ["O", 0.1075, 0.5883, 0.7707], ["O", 0.9458, 0.1399, 0.7224], ["Ti", 0.0445, 0.9964, 0.5445], ["Hf", 0.9776, 0.2503, 0.5203], ["O", 0.8608, 0.4384, 0.8695], ["O", 0.1903, 0.5382, 0.4895], ["O", 0.2067, 0.1157, 0.9806], ["Ti", 0.6387, 0.7858, 0.8513], ["Ti", 0.7848, 0.6203, 0.696], ["O", 0.5828, 0.3677, 0.6152], ["O", 0.0158, 0.0155, 0.9063], ["Ti", 0.7139, 0.0836, 0.6204], ["O", 0.5691, 0.5727, 0.5904], ["O", 0.6222, 0.1373, 0.4697], ["Ti", 0.5821, 0.8993, 0.5473], ["O", 0.1195, 0.2937, 0.4917], ["Ti", 0.9422, 0.2058, 0.6151], ["O", 0.5346, 0.7475, 0.5208], ["Hf", 0.8718, 0.9012, 0.915], ["Ti", 0.3361, 0.0247, 0.5405], ["Ti", 0.114, 0.8385, 0.7425], ["O", 0.9468, 0.4248, 0.5012], ["O", 0.5465, 0.4512, 0.7716], ["O", 0.818, 0.7083, 0.6541], ["O", 0.6999, 0.2794, 0.9096], ["O", 0.1028, 0.0448, 0.8364], ["Ti", 0.9105, 0.5143, 0.5498], ["O", 0.5944, 0.2587, 0.5472], ["O", 0.5711, 0.1669, 0.6384], ["Hf", 0.8495, 0.8081, 0.6076], ["O", 0.2226, 0.7346, 0.8778], ["Hf", 0.4892, 0.5515, 0.8142], ["O", 0.0027, 0.0835, 0.6423], ["O", 0.2293, 0.163, 0.9004], ["O", 0.633, 0.1253, 0.7988], ["O", 0.8025, 0.1429, 0.5784], ["Hf", 0.1059, 0.6385, 0.9159], ["O", 0.0182, 0.7955, 0.62], ["O", 0.9493, 0.3408, 0.5718], ["O", 0.0273, 0.1394, 0.5669], ["O", 0.9849, 0.635, 0.514], ["O", 0.9723, 0.7947, 0.759], ["O", 0.6755, 0.513, 0.9389], ["O", 0.9062, 0.5421, 0.7164], ["Ti", 0.3133, 0.3915, 0.6758], ["O", 0.2968, 0.7916, 0.4991], ["O", 0.4154, 0.3711, 0.5662], ["O", 0.7213, 0.8007, 0.9101], ["O", 0.6701, 0.5308, 0.6771], ["Hf", 0.8834, 0.6364, 0.8632], ["O", 0.5511, 0.1768, 0.9687], ["O", 0.4161, 0.0323, 0.6788], ["Ti", 0.5396, 0.1193, 0.6897], ["Ti", 0.8019, 0.1717, 0.706], ["O", 0.425, 0.4942, 0.6672], ["O", 0.8648, 0.154, 0.8153], ["Ti", 0.6331, 0.1482, 0.9247], ["O", 0.0844, 0.719, 0.9671], ["O", 0.2996, 0.134, 0.5082], ["Ti", 0.3014, 0.0796, 0.6463], ["O", 0.7851, 0.9537, 0.6294], ["O", 0.9346, 0.8788, 0.5515], ["O", 0.1291, 0.4672, 0.9314], ["Ti", 0.0621, 0.0755, 0.6938], ["Hf", 0.665, 0.6493, 0.5448], ["O", 0.5036, 0.2232, 0.7291], ["Ti", 0.0879, 0.4217, 0.6101], ["O", 0.2855, 0.6251, 0.9426]]}, "definitions": "The barrier for holes is the channel's valence edge less the insulator's, and that for electrons is the insulator's conduction edge less the channel's. By our own rule, the glass's valence edge passes over one filled level for every 20 anions, which in oxides usually puts it 0.2 to 0.7 eV under the highest, and with nitrogen can put it further. Its conduction edge passes over up to as many empty levels that are spread over fewer than ten atoms.", "run_times": ["r²SCAN and HSE06 on the channel's crystal in our DFT code (8 atoms): 279 s on 16 vCPUs (AMD EPYC).", "melt, quench and vibrations of the glass with PET-MAD, 6 runs (102 atoms): 1,561 to 2,541 s each on 4 vCPUs (AMD EPYC).", "r²SCAN relaxation of the glass in our DFT code, 6 runs (102 atoms): 176 to 588 s each on 16 vCPUs (AMD EPYC).", "levels of the glass in our DFT code, once with HSE06 and twice with dielectric-dependent PBE0, 6 runs (102 atoms): 340 to 670 s each on 16 vCPUs (AMD EPYC).", "melt and quench of the insulator on the channel with PET-MAD, 10 runs (241 atoms): 1,043 to 1,632 s each on 16 vCPUs (AMD EPYC).", "r²SCAN relaxation of the stack in our DFT code, 10 runs (241 atoms): 284 to 987 s each on 16 vCPUs (AMD EPYC, Intel Xeon)."]}